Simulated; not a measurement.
{"formula": "CsLaSnSe3", "space_group": "P2_1/m", "property": "spin–orbit splittings at the band edges", "method": {"name": "r²SCAN with spin–orbit coupling", "program": "dft", "known_error": "In our tests on 11 semiconductors with no atom heavier than tellurium, r²SCAN's split-off energies were typically 5% under the measured ones (in Carrier and Wei, arXiv:cond-mat/0403409), while its gaps are usually too narrow, and its spin splittings have had only one test against measurement (Sakano et al., arXiv:1205.3005)."}, "notes": ["The bands, and so the gap, were made self-consistent with spin–orbit coupling, with no atom moved.", "The crystal has an inversion, which with time reversal keeps every level twofold, so no band's spins are split.", "Coordinates of k are in the reciprocal axes of the conventional cell.", "The remaining notes are on the crystal's structure and ground state.", "The gap in r²SCAN+rVV10 is typically 20 to 30% too narrow, by our tests."], "values": {"r²SCAN_gap_without_the_coupling_eV": 1.26, "r²SCAN_gap_with_the_coupling_eV": 1.23, "valence_top_at": "near k = (0, 0.1, 0)", "conduction_bottom_at": "Γ", "valence_spin_splitting_meV": 0, "valence_spin_splitting_coefficient_α_eV_Å": 0, "conduction_spin_splitting_meV": 0, "conduction_spin_splitting_coefficient_α_eV_Å": 0}, "structure": {"cell": {"a": 9.209, "b": 4.307, "c": 11.753, "beta": 108.18}, "sites": [["Cs", "2e", 0.2417, 0.25, 0.2779], ["La", "2e", 0.648, 0.25, 0.1524], ["Sn", "2e", 0.134, 0.25, 0.5606], ["Se", "2e", 0.1058, 0.25, 0.7768], ["Se", "2e", 0.5863, 0.25, 0.8899], ["Se", "2e", 0.6663, 0.25, 0.4169]], "relaxed_in": "r²SCAN+rVV10", "starting_structure": "a calculated one from the Alexandria database"}, "ground_state": {"method": "r²SCAN+rVV10", "program": "dft", "energy_above_hull_meV_per_atom": 28, "magnetic_order": "none"}, "notes_on_the_results": {"notes": ["Without the coupling, neither edge is a threefold level that lies clear of the other bands, so no split-off energy is given."]}, "run_times": {"this_property": ["r²SCAN single point, 2 runs (12 atoms): 9 s (24 k-points) and 25 s (96 k-points) on 4 vCPUs (Intel Xeon).", "r²SCAN single point with band energies (12 atoms, 24 k-points, bands at 73 k-points): 9 s on 16 vCPUs (Intel Xeon).", "r²SCAN single point with band energies (12 atoms, 24 k-points, bands at 20 k-points): 13 s on 4 vCPUs (Intel Xeon).", "r²SCAN+SOC single point with band energies (12 atoms, 24 k-points, with a search for the band edges over many further k-points): 29 s on 16 vCPUs (Intel Xeon).", "Together these used 13 vCPU-minutes."]}}